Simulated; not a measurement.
{"fragment": "SiHBr", "formula": "SiHBr", "face": "TaSi₂(10-12)", "about": "Part of a network of reactions for the thermal atomic layer deposition of TaSi2 on itself. The slab was cut from the crystal at rev-vdW-DF2's lattice (a = 4.800, c = 6.586 Å), and is 7.6 Å thick, with its lowest 52% of atoms held and Si outermost. In rev-vdW-DF2 it had the lowest surface energy of 24 endings of 6 low-index faces that aren't polar, each in its smallest cell, at chemical potentials midway between those of the film's equilibria with its two neighbouring solids. In rev-vdW-DF2's tests of this slab with Cl, CO and an adatom, a finer k-mesh than the energies' moved an energy of adsorption by up to 0.009 eV (0.6%), a wider cell (where the site was the same) by 0.01 eV (0.7%), and more held layers by 0.06 eV (3.8%), where the percentages are of those energies' mean size.", "method": "Plane-wave PAW DFT. rev-vdW-DF2 made the structures and vibrations, from starts that learned potentials proposed, and r²SCAN+rVV10, optB88-vdW and RPBE are single points on those structures. optB88-vdW is close kin to rev-vdW-DF2, so their agreement shows little, and RPBE has no dispersion, so it binds large fragments too weakly. A star marks what is adsorbed. Each fragment is alone in its cell on a clean face, where a film that grows is crowded and rough. Energies are electronic, with no zero-point energy unless they say so. The slab is Ta27Si60, with its lowest 45 atoms held, in a cell of 1.53 nm² by 22.5 Å, with a dipole correction. Its k-mesh is 2×2 shifted for structures and 3×3 shifted for energies, which are extrapolated from a Gaussian smearing of 0.2 eV. Each energy had a search for lower electronic states. rev-vdW-DF2's also tested for a magnet, and the other methods have spin only where it found one. Free molecules and solids were relaxed in rev-vdW-DF2 too, in cells and meshes of their own, and each method has one cutoff for them and the slab. Atoms count as bonded within 1.22 times the sum of their covalent radii plus 0.1 Å, and hollows of different stacking aren't told apart. Wavenumbers are with the slab held still, so by the reduced mass the stretch of a bond to one of its atoms is too low, by up to about half where that atom is much the lighter.", "search": "The learned potential PET-MAD relaxed 40 starts, which were made by docking it at random sites. It then tried 16 changes to the lowest. Another learned potential relaxed 96 more starts. DFT relaxed 4 of the proposed structures.", "known_errors": ["Against 9 binding energies of H, O and small molecules on Ru, Rh and Ir, derived from measurements, the mean absolute error was 0.33 eV (29% of the mean size) in rev-vdW-DF2, 0.49 (43%) in r²SCAN+rVV10, 0.33 (29%) in optB88-vdW and 0.29 (25%) in RPBE. In rev-vdW-DF2, all of them were too strong. RPBE's error is mostly that of NH₃ and two alkanes, which it binds too weakly or not at all. In rev-vdW-DF2, 7 differences between them of over 0.2 eV (0.61 on average) were 25% off, and 100% had the right sign. So rev-vdW-DF2 missed our pass mark (0.2 eV and 25%, with differences under 50% off and 85% right in sign). Trends between faces are barely tested. No measured case had a halogen, a precursor or a large ligand, or was on Mo or a compound.", "A random 75 early fragments were searched again, about three times as hard and from another seed. In rev-vdW-DF2 that found a state over 0.1 eV lower (3% of a mean formation energy) in 6 of them, by at most 0.8 eV. The larger ones among them had had about 50 to 65 starts on PET-MAD, where later ones have 112."], "first_starts_that_became_something_else_on_PET-MAD": {"SiH* + Br*": 10, "Br* + H* + Si*": 1}, "formation_energy_eV": {"reaction": "SiH4(g) + HBr(g) → SiHBr* + 2 H2(g)", "rev-vdW-DF2": -1.81, "r²SCAN+rVV10": -1.83, "optB88-vdW": -1.75, "RPBE": -1.1, "range": "0.73 eV, 45% of their mean size (0.08 eV without RPBE)", "signs": "agree"}, "in_rev-vdW-DF2": {"bonded": "Si to 1 Si and 2 Ta; H to 1 Ta", "bonds_to_the_slab_Å": {"Si1–Si(s)": [2.42], "Si1–Ta(s)": [2.58, 2.62], "H2–Ta(s)": [1.97]}, "own_bonds_Å": {"Si1–H2": 1.62, "Si1–Br3": 2.24}, "bader_charge_e": -0.41, "bader_charges_e": {"Si1": 0.84, "H2": -0.6, "Br3": -0.65}, "work_function_eV": {"clean": 4.94, "with_it": 4.97}, "d_band_centre_of_the_bonded_atoms_when_clean_eV": 0.59, "largest_move_of_a_slab_atom_Å": 1.15, "wavenumbers_cm-1": "38 44 127 182 246 453 492 1218 1460", "poses_and_their_eV_above_it_on_the_structures_mesh": [["Si to 1 Si and 2 Ta; H to 1 Ta", 0.0], ["Si to 2 Si and 2 Ta; H to 1 Ta", 0.1], ["Si to 1 Si and 1 Ta", 0.4], ["Si to 1 Si and 1 Ta; Br to 1 Ta", 0.54]], "structure_Å": "Si1 0.00 0.00 0.55; H2 1.26 -1.02 0.54; Br3 -0.02 0.72 2.68; Ta(s) -1.20 0.80 -1.58; Ta(s) 1.91 -0.34 -1.20; Si(s) -1.63 -1.68 -0.05"}, "notes_on_the_results": {"doubts": ["It moves an atom of the slab by 1.15 Å, so it doesn't simply lie on the face as that was cut."]}, "run_times": ["a search for a fragment's poses with the learned potential PET-MAD (90 atoms): 241 s on 16 vCPUs (AMD EPYC).", "relaxations with a learned potential, and not DFT (90 atoms): 18 s on one shared H100.", "rev-vdW-DF2 relaxation of a slab, 5 runs (87 to 90 atoms): 36 to 190 s each on 16 vCPUs (AMD EPYC).", "rev-vdW-DF2 single point on a slab, with a search for lower electronic states, 3 runs (87 to 90 atoms): 24 to 467 s each on 16 vCPUs (AMD EPYC).", "r²SCAN+rVV10 single point on a slab, with a search for lower electronic states, 2 runs (87 to 90 atoms): 109 to 254 s each on 16 vCPUs (AMD EPYC, Intel Xeon).", "optB88-vdW single point on a slab, with a search for lower electronic states, 2 runs (87 to 90 atoms): 45 to 76 s each on 16 vCPUs (AMD EPYC).", "RPBE single point on a slab, with a search for lower electronic states, 2 runs (87 to 90 atoms): 39 to 49 s each on 16 vCPUs (AMD EPYC).", "rev-vdW-DF2 force constants of an adsorbate by finite differences in the DFT code (90 atoms): 511 s on 16 vCPUs (AMD EPYC)."]}